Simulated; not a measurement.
{"formula": "Nb2NiAu", "space_group": "P4/mmm", "property": "plasma frequency and Fermi velocity", "method": {"name": "r²SCAN", "program": "The DFT code and BoltzTraP2 26.3.1", "known_error": "In our tests on 28 metals, its plasma frequencies missed the measured ones by 13% in the median and were mostly too high, most of all in the magnets Fe and FeSn, at 1.7 and 2.6 times the measured."}, "notes": ["The sums over the Fermi surface are at 300 K, without spin–orbit coupling. The plasma frequency is Drude's, unscreened. All electrons are taken to have one mean free path λ, which isn't calculated. Correlations that make electrons heavier are left out.", "These are the figures of the magnetic order that is given, and can change much with that order."], "caution": "Some of these results are doubtful; see the notes after them.", "values": {"plasma_frequency_eV": 5.81, "rms_fermi_velocity_1e5_m_per_s": 5.47, "resistivity_times_mean_free_path_1e-16_ohm_m2": 8.82, "lowest_plasma_frequency_eV": 4.84, "highest_plasma_frequency_eV": 6.24, "resistivity_times_mean_free_path_along_best_axis_1e-16_ohm_m2": 7.39, "resistivity_times_mean_free_path_along_worst_axis_1e-16_ohm_m2": 14.4}, "structure": {"cell": {"a": 3.904, "c": 4.121}, "sites": [["Nb", "2e", 0, 0.5, 0.5], ["Ni", "1a", 0, 0, 0], ["Au", "1c", 0.5, 0.5, 0]], "relaxed_in": "r²SCAN", "starting_structure": "a calculated one from the Alexandria database"}, "ground_state": {"method": "r²SCAN", "program": "dft", "energy_above_hull_meV_per_atom": 89, "magnetic_order": "antiferromagnetic", "kind_of_order_is_decided_in_this_method": false}, "notes_on_the_results": {"notes": ["The plasma frequency is 6.24 eV in the ab plane and 4.84 along c, with a root mean square of 5.81. On their own k-mesh, these sums have 0.68 states per eV and atom at the Fermi level.", "The resistivity times λ is 7.39 × 10⁻¹⁶ Ω m² in the ab plane and 14.4 along c, with a harmonic mean of 8.82.", "A check of the slopes at some points suggests that the interpolation makes the plasma frequency about 3% too low.", "The remaining notes are on the crystal's structure and ground state.", "The magnetic order is undecided, since the lowest states are too close to rank with confidence. Only some starts reach its moments, and DFT often gives such a metal moments that the real one lacks, so this one's may not be real."]}, "run_times": {"this_property": ["r²SCAN single point with band energies, 46 runs (8 atoms, 12×12×12 k-mesh, spin-polarised): from 18 s (bands at 66 k-points) to 73 s (bands at 732 k-points) on 16 vCPUs, summing to 32 min.", "BoltzTraP2, band interpolation and Boltzmann transport, 5 runs (8 atoms, 16 bands): from 14 s (66 irreducible k-points) to 71 s (2,601 irreducible k-points) on 4 vCPUs (Intel Xeon), summing to 2.5 min.", "BoltzTraP2, band interpolation and Boltzmann transport, 2 runs (8 atoms, 16 bands): 4.8 min (7,200 irreducible k-points) and 25 min (15,376 irreducible k-points) on 32 vCPUs (Intel Xeon).", "Together these used 24 vCPU-hours."]}}